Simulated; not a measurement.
{"fragment": "HCO", "formula": "CHO", "face": "TaSi₂(10-12)", "about": "Part of a network of reactions for the thermal atomic layer deposition of TaSi2 on itself. The slab was cut from the crystal at rev-vdW-DF2's lattice (a = 4.800, c = 6.586 Å), and is 7.6 Å thick, with its lowest 52% of atoms held and Si outermost. In rev-vdW-DF2 it had the lowest surface energy of 24 endings of 6 low-index faces that aren't polar, each in its smallest cell, at chemical potentials midway between those of the film's equilibria with its two neighbouring solids. In rev-vdW-DF2's tests of this slab with Cl, CO and an adatom, a finer k-mesh than the energies' moved an energy of adsorption by up to 0.009 eV (0.6%), a wider cell (where the site was the same) by 0.01 eV (0.7%), and more held layers by 0.06 eV (3.8%), where the percentages are of those energies' mean size.", "method": "Plane-wave PAW DFT. rev-vdW-DF2 made the structures and vibrations, from starts that learned potentials proposed, and r²SCAN+rVV10, optB88-vdW and RPBE are single points on those structures. optB88-vdW is close kin to rev-vdW-DF2, so their agreement shows little, and RPBE has no dispersion, so it binds large fragments too weakly. A star marks what is adsorbed. Each fragment is alone in its cell on a clean face, where a film that grows is crowded and rough. Energies are electronic, with no zero-point energy unless they say so. The slab is Ta27Si60, with its lowest 45 atoms held, in a cell of 1.53 nm² by 22.5 Å, with a dipole correction. Its k-mesh is 2×2 shifted for structures and 3×3 shifted for energies, which are extrapolated from a Gaussian smearing of 0.2 eV. Each energy had a search for lower electronic states. rev-vdW-DF2's also tested for a magnet, and the other methods have spin only where it found one. Free molecules and solids were relaxed in rev-vdW-DF2 too, in cells and meshes of their own, and each method has one cutoff for them and the slab. Atoms count as bonded within 1.22 times the sum of their covalent radii plus 0.1 Å, and hollows of different stacking aren't told apart. Wavenumbers are with the slab held still, so by the reduced mass the stretch of a bond to one of its atoms is too low, by up to about half where that atom is much the lighter.", "search": "The learned potential PET-MAD relaxed 40 starts, which were made by docking it at random sites. It then tried 16 changes to the lowest. Another learned potential relaxed 96 more starts. DFT relaxed 5 of the proposed structures.", "known_errors": ["Against 9 binding energies of H, O and small molecules on Ru, Rh and Ir, derived from measurements, the mean absolute error was 0.33 eV (29% of the mean size) in rev-vdW-DF2, 0.49 (43%) in r²SCAN+rVV10, 0.33 (29%) in optB88-vdW and 0.29 (25%) in RPBE. In rev-vdW-DF2, all of them were too strong. RPBE's error is mostly that of NH₃ and two alkanes, which it binds too weakly or not at all. In rev-vdW-DF2, 7 differences between them of over 0.2 eV (0.61 on average) were 25% off, and 100% had the right sign. So rev-vdW-DF2 missed our pass mark (0.2 eV and 25%, with differences under 50% off and 85% right in sign). Trends between faces are barely tested. No measured case had a halogen, a precursor or a large ligand, or was on Mo or a compound.", "A random 75 early fragments were searched again, about three times as hard and from another seed. In rev-vdW-DF2 that found a state over 0.1 eV lower (3% of a mean formation energy) in 6 of them, by at most 0.8 eV. The larger ones among them had had about 50 to 65 starts on PET-MAD, where later ones have 112."], "first_starts_that_became_something_else_on_PET-MAD": {"CO* + H*": 2}, "formation_energy_eV": {"reaction": "CH4(g) + H2O(g) → HCO* + 2.5 H2(g)", "rev-vdW-DF2": 1.11, "r²SCAN+rVV10": 1.29, "optB88-vdW": 1.05, "RPBE": 1.93, "range": "0.88 eV, 65% of their mean size (0.24 eV without RPBE)", "signs": "agree"}, "in_rev-vdW-DF2": {"bonded": "C to 1 Si and 1 Ta; O to 1 Si and 1 Ta", "bonds_to_the_slab_Å": {"C1–Si(s)": [1.92], "C1–Ta(s)": [2.3], "O3–Si(s)": [1.78], "O3–Ta(s)": [2.25]}, "own_bonds_Å": {"C1–H2": 1.1, "C1–O3": 1.52}, "bader_charge_e": -1.85, "bader_charges_e": {"C1": -0.65, "H2": 0.06, "O3": -1.25}, "work_function_eV": {"clean": 4.94, "with_it": 4.86}, "d_band_centre_of_the_bonded_atoms_when_clean_eV": 0.59, "largest_move_of_a_slab_atom_Å": 0.26, "wavenumbers_cm-1": "307 317 446 464 572 630 736 1191 2995", "poses_and_their_eV_above_it_on_the_structures_mesh": [["C to 1 Si and 1 Ta; O to 1 Si and 1 Ta", 0.0], ["C to 1 Si and 1 Ta; O to 1 Si and 1 Ta", 0.08], ["C to 1 Si and 1 Ta; O to 1 Ta", 0.09], ["C to 1 Si and 1 Ta; O to 2 Ta", 0.09], ["C to 1 Si and 1 Ta; O to 1 Si and 1 Ta", 0.12]], "structure_Å": "C1 0.00 0.00 0.26; H2 -0.43 -0.03 1.27; O3 1.43 -0.47 0.43; Ta(s) -1.16 -0.87 -1.53; Si(s) -0.21 1.69 -0.62; Ta(s) 1.75 -2.02 -1.17; Si(s) 2.61 0.54 -0.45"}, "run_times": ["a search for a fragment's poses with the learned potential PET-MAD (90 atoms): 199 s on 16 vCPUs (AMD EPYC).", "relaxations with a learned potential, and not DFT (90 atoms): 21 s on one shared H100.", "rev-vdW-DF2 relaxation of a slab, 6 runs (87 to 90 atoms): 36 to 413 s each on 16 vCPUs (AMD EPYC, Intel Xeon).", "rev-vdW-DF2 single point on a slab, with a search for lower electronic states, 3 runs (87 to 90 atoms): 24 to 279 s each on 16 vCPUs (AMD EPYC).", "r²SCAN+rVV10 single point on a slab, with a search for lower electronic states, 2 runs (87 to 90 atoms): 109 to 262 s each on 16 vCPUs (AMD EPYC, Intel Xeon).", "optB88-vdW single point on a slab, with a search for lower electronic states, 2 runs (87 to 90 atoms): 45 to 77 s each on 16 vCPUs (AMD EPYC, Intel Xeon).", "RPBE single point on a slab, with a search for lower electronic states, 2 runs (87 to 90 atoms): 39 to 104 s each on 16 vCPUs (AMD EPYC, Intel Xeon).", "rev-vdW-DF2 force constants of an adsorbate by finite differences in the DFT code (90 atoms): 1,286 s on 16 vCPUs (Intel Xeon)."]}